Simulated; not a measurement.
{"material": "amorphous SiO₂/largely crystalline HfO₂ with an oxide layer of 50% Ag and 50% Lu, at 10.9×10¹⁴ cations/cm²", "family": "thinner and thicker dipole layers between amorphous silica and largely crystalline hafnia", "design": {"dopant": "Lu", "codopant": "Ag", "share": 50, "cations": 12}, "added_cations_1e14_per_cm2": {"Ag": 5.44, "Lu": 5.44}, "method": "Learned potentials made this structure. NEP89 quenched the two films, and PET-MAD relaxed them, and then, with every mass set to 25 u, melted the middle of the stack at 5000 K, held it at 3200 K for 4.5 ps, cooled it to 1400 K in 9 ps and then to 100 K, and relaxed it. r²SCAN at 500 eV (PAW, Γ point, dipole correction) then relaxed it for up to 12 steps, towards 0.12 eV/Å. Atoms tagged 0 stayed where the potentials put them, and those tagged 2 moved as one body. The undoped stacks' and crystalline oxides' values were calculated beforehand in the DFT code, with the same PAW files. A threshold shift is the vacuum step of a blank, which is the same stack with a layer of HfO₂, less this stack's. The blank's layer has as many cations as this one. What HSE06 adds to the blank is taken from a blank with eight. No cell was tested for whether bonds still join the silica to the hafnia.", "check_against_measurements": "At this dose the method failed its check. With La, Al and Y, mean shifts from the blank were 0.37 V off, where predicting no shift gives 0.29, though the three came out in the measured order. From the stack with no layer, which wasn't the check's zero, they were 0.20 V off. The measured values were interpolated or scaled from other doses, and the other elements and quantities are unchecked at this one. No measured shift was compared for Ag. No measured shift was compared for Lu.", "limits": "There is no silicon channel, gate metal or fixed charge, and the layer was put at the interface by hand. The potentials have no explicit long-range electrostatics. PET-MAD's energies favour large dipoles more than r²SCAN's do, so it probably exaggerates differences between layers. The slab's free faces can set its gap. The melt's height is fixed by an assumed volume for each oxide, which the added thickness mostly repeats.", "note": "This is one small glass. Its step scatters from glass to glass by 0.6 to 1.2 V, depending on the layer, so only the mean of many is a prediction. A state's shares are as the DFT code divides it among the atoms, and another division would give other shares.", "zero_of_the_shifts": "The blank only adds HfO₂ to HfO₂, which should shift nothing, yet its vacuum step lies 0.41 ± 0.05 V from that of the stack with no layer, for an unknown cause. So the zero of these shifts is unsure by about that much, and those from the blank were mostly more negative than the measured ones.", "threshold_shift_of_all_cells_V": {"mean": -1.001, "standard_error": 0.092, "cells": 122, "mean_from_the_stack_with_no_layer": -0.573}, "r2SCAN": {"vacuum_step_hafnia_less_silica_eV": 0.379, "slab_gap_eV": 2.152, "highest_filled_state_shares": {"Si": 0.0, "O": 0.54, "Hf": 0.02, "Lu": 0.02, "Ag": 0.42}, "lowest_empty_state_shares": {"Si": 0.05, "O": 0.46, "Hf": 0.01, "Lu": 0.04, "Ag": 0.44}, "threshold_shift_V": -1.832, "largest_force_left_eV_per_angstrom": 0.081, "dopants": {"Ag": {"effective_coordination_number": 3.93, "oxygen_bond_angstrom": 2.41, "share_of_its_oxygens_on_Si": 0.5, "share_of_its_oxygens_on_Hf": 0.45}, "Lu": {"effective_coordination_number": 4.8, "oxygen_bond_angstrom": 2.197, "share_of_its_oxygens_on_Si": 0.46, "share_of_its_oxygens_on_Hf": 0.5}}, "Si_O_Si_bridges": 42, "oxygens_on_one_Si": 12, "O_O_bonds": 0}, "structure_from_the_learned_potentials": {"cell_angstrom": [10.5, 10.5, 30.0], "elements": "Si O O O O Si O Si O O O O O O O O Si O O O O Si Si O Si Si Si Si O O O O O O O O O Si O O O Si Si O O O Si O Si Si Si Si O O Si O O O O O O O Si Si O O Si Si O Si O O O O O O O Hf O O O O O O Hf Hf Hf Hf Hf Hf Hf O O Hf Hf Hf Hf Hf Hf Hf Hf Hf Hf O O O O O Hf O O O Hf O O Hf O O O O O O O O O O O O O Hf O O Hf O O O O O Hf O O O O O Lu O O O O O Lu O O Ag O O O Lu Lu O O Ag Ag Ag Ag Lu Ag Lu", "tags": "000001100110010111111111100010001000000110111110011101001001010011111110221112121112121112222121111112212212211121221112221222122211222211122112111111111111111111111111", "positions_angstrom": [[9.438, 1.567, 7.426], [3.667, 6.087, 7.585], [10.252, 8.343, 5.805], [7.912, 2.169, 7.578], [0.241, 3.894, 8.707], [0.192, 6.723, 11.786], [6.941, 0.752, 14.576], [0.986, 3.529, 7.333], [6.335, 0.138, 7.34], [6.765, 5.882, 11.642], [6.041, 0.963, 12.03], [3.45, 8.221, 9.108], [4.907, 9.695, 5.448], [1.458, 2.256, 10.774], [9.073, 8.654, 8.304], [5.506, 8.292, 11.596], [2.742, 5.748, 12.431], [8.94, 10.444, 16.135], [1.842, 7.037, 11.921], [5.299, 2.708, 13.83], [1.116, 0.156, 13.428], [6.216, 7.15, 10.781], [8.097, 10.128, 14.794], [9.859, 6.422, 13.094], [9.906, 4.838, 9.725], [6.342, 1.71, 7.695], [2.511, 9.424, 8.518], [1.383, 8.343, 6.008], [2.499, 2.69, 13.314], [2.467, 2.821, 7.456], [5.47, 8.047, 7.388], [5.261, 2.635, 6.879], [4.144, 6.136, 13.063], [9.355, 0.16, 6.645], [1.267, 4.969, 6.659], [10.402, 2.577, 6.57], [9.43, 6.233, 9.045], [3.481, 10.419, 5.86], [10.253, 1.352, 8.819], [1.765, 10.309, 9.68], [8.597, 4.154, 10.435], [2.72, 5.62, 6.338], [2.276, 3.885, 14.473], [0.325, 5.302, 10.961], [5.929, 1.694, 9.304], [5.369, 6.498, 9.548], [2.686, 2.873, 11.648], [7.583, 8.795, 6.06], [6.082, 9.27, 6.525], [5.563, 2.013, 10.852], [5.663, 1.182, 13.681], [9.062, 7.694, 9.576], [2.229, 6.995, 5.575], [10.176, 0.486, 11.278], [9.071, 9.065, 6.716], [2.196, 9.582, 5.29], [7.772, 4.22, 13.134], [1.453, 8.596, 7.614], [3.56, 4.339, 5.672], [7.567, 7.825, 10.136], [3.37, 10.364, 7.5], [10.115, 7.925, 10.813], [4.518, 7.212, 8.397], [3.714, 2.834, 6.359], [9.042, 10.294, 13.454], [2.921, 4.47, 11.41], [10.218, 0.82, 12.91], [7.442, 4.397, 11.561], [10.014, 2.351, 13.296], [0.66, 0.991, 10.109], [3.955, 2.068, 11.073], [3.457, 1.497, 5.429], [0.352, 9.737, 22.684], [3.856, 1.963, 22.892], [0.551, 8.141, 19.083], [1.984, 0.474, 20.143], [5.346, 0.856, 20.581], [7.355, 0.491, 24.273], [5.572, 3.74, 20.997], [7.351, 9.737, 22.686], [3.742, 3.256, 18.898], [6.499, 0.286, 17.8], [2.059, 3.245, 21.038], [5.603, 6.898, 24.703], [7.534, 4.324, 20.565], [3.854, 0.49, 24.271], [0.486, 4.745, 17.209], [8.311, 9.903, 17.994], [2.325, 7.153, 19.181], [2.103, 8.328, 23.168], [9.104, 3.082, 23.188], [9.102, 4.456, 24.657], [2.104, 1.641, 24.708], [9.024, 7.177, 19.552], [5.603, 8.328, 23.168], [0.445, 9.635, 20.535], [2.246, 1.866, 18.664], [5.678, 1.895, 18.773], [5.775, 7.497, 19.292], [3.675, 4.433, 20.593], [3.924, 9.982, 20.508], [7.352, 5.748, 24.283], [3.852, 5.748, 24.282], [5.277, 8.442, 20.998], [9.102, 6.897, 24.703], [5.602, 9.702, 24.635], [7.171, 5.987, 19.338], [2.101, 4.456, 24.657], [5.604, 3.08, 23.189], [3.849, 8.553, 18.86], [9.633, 0.115, 19.285], [2.0, 1.521, 16.798], [0.353, 5.747, 24.281], [9.135, 5.697, 20.962], [3.851, 4.488, 22.703], [0.354, 0.491, 24.271], [4.302, 5.934, 19.242], [7.391, 2.894, 19.187], [3.611, 4.272, 15.241], [0.352, 4.489, 22.702], [5.603, 4.456, 24.657], [7.354, 4.49, 22.702], [2.207, 8.514, 20.997], [0.353, 1.966, 22.893], [9.106, 9.7, 24.636], [2.102, 6.897, 24.701], [2.107, 5.919, 17.485], [3.853, 7.211, 22.886], [0.352, 7.211, 22.884], [9.103, 8.327, 23.168], [1.975, 5.727, 20.501], [9.211, 3.176, 21.069], [2.105, 3.08, 23.188], [9.104, 1.64, 24.71], [7.353, 7.211, 22.885], [7.355, 1.966, 22.894], [0.763, 3.354, 18.647], [7.476, 8.615, 19.39], [0.257, 4.426, 20.53], [5.606, 1.64, 24.71], [2.104, 9.703, 24.636], [8.962, 7.979, 17.462], [9.39, 8.43, 21.086], [3.848, 9.736, 22.683], [2.445, 0.578, 14.989], [10.147, 5.599, 18.777], [6.188, 3.464, 11.168], [2.76, 9.284, 15.999], [7.451, 8.642, 14.829], [0.994, 3.697, 15.43], [4.578, 9.591, 17.053], [5.618, 3.076, 17.138], [9.271, 5.097, 16.018], [2.281, 9.294, 12.072], [4.445, 0.215, 14.217], [1.713, 5.131, 13.568], [5.886, 7.875, 17.294], [4.473, 4.777, 17.137], [9.777, 4.408, 13.969], [3.951, 0.612, 18.456], [6.041, 5.55, 15.761], [4.569, 8.476, 13.625], [7.721, 3.734, 16.883], [7.462, 9.484, 11.983], [0.744, 8.806, 16.767], [5.574, 4.725, 13.921], [7.703, 0.504, 20.773], [7.575, 7.012, 16.126]]}, "structure_after_r2SCAN": {"cell_angstrom": [10.5, 10.5, 30.0], "elements": "Si O O O O Si O Si O O O O O O O O Si O O O O Si Si O Si Si Si Si O O O O O O O O O Si O O O Si Si O O O Si O Si Si Si Si O O Si O O O O O O O Si Si O O Si Si O Si O O O O O O O Hf O O O O O O Hf Hf Hf Hf Hf Hf Hf O O Hf Hf Hf Hf Hf Hf Hf Hf Hf Hf O O O O O Hf O O O Hf O O Hf O O O O O O O O O O O O O Hf O O Hf O O O O O Hf O O O O O Lu O O O O O Lu O O Ag O O O Lu Lu O O Ag Ag Ag Ag Lu Ag Lu", "tags": "000001100110010111111111100010001000000110111110011101001001010011111110221112121112121112222121111112212212211121221112221222122211222211122112111111111111111111111111", "positions_angstrom": [[9.438, 1.567, 7.426], [3.667, 6.087, 7.585], [10.252, 8.343, 5.805], [7.912, 2.169, 7.578], [0.241, 3.894, 8.707], [0.172, 6.71, 11.827], [7.493, 0.845, 14.303], [0.986, 3.529, 7.333], [6.335, 0.138, 7.34], [6.863, 5.82, 11.574], [6.13, 0.874, 11.978], [3.45, 8.221, 9.108], [4.907, 9.695, 5.448], [1.495, 2.206, 10.657], [9.073, 8.654, 8.304], [5.502, 8.198, 11.754], [2.762, 5.616, 12.162], [9.425, 10.425, 15.928], [1.837, 6.913, 11.747], [5.622, 2.663, 13.756], [1.546, 0.004, 13.077], [6.204, 7.121, 10.825], [8.503, 10.115, 14.657], [10.0, 6.465, 13.234], [9.86, 4.814, 9.691], [6.342, 1.71, 7.695], [2.511, 9.424, 8.518], [1.383, 8.343, 6.008], [2.813, 2.609, 13.073], [2.467, 2.821, 7.456], [5.47, 8.047, 7.388], [5.261, 2.635, 6.879], [4.22, 5.938, 12.681], [9.355, 0.16, 6.645], [1.267, 4.969, 6.659], [10.402, 2.577, 6.57], [9.43, 6.233, 9.045], [3.481, 10.419, 5.86], [10.253, 1.352, 8.819], [1.803, 10.291, 9.659], [8.495, 4.05, 10.133], [2.72, 5.62, 6.338], [2.576, 3.749, 14.251], [0.081, 5.209, 11.085], [6.038, 1.67, 9.297], [5.338, 6.511, 9.577], [2.78, 2.797, 11.428], [7.583, 8.795, 6.06], [6.082, 9.27, 6.525], [5.638, 1.944, 10.836], [6.032, 1.156, 13.681], [9.024, 7.687, 9.585], [2.229, 6.995, 5.575], [10.233, 0.374, 11.179], [9.071, 9.065, 6.716], [2.196, 9.582, 5.29], [8.07, 4.108, 12.881], [1.453, 8.596, 7.614], [3.56, 4.339, 5.672], [7.51, 7.841, 10.113], [3.37, 10.364, 7.5], [10.045, 7.88, 10.849], [4.518, 7.212, 8.397], [3.714, 2.834, 6.359], [9.476, 10.002, 13.349], [2.856, 4.386, 11.08], [10.551, 0.605, 12.784], [7.52, 4.315, 11.397], [10.327, 2.12, 13.22], [0.69, 0.945, 10.054], [4.024, 1.964, 10.856], [3.457, 1.497, 5.429], [0.912, 9.468, 22.318], [4.416, 1.694, 22.526], [1.1, 7.89, 18.721], [2.559, 0.203, 19.833], [5.885, 0.619, 20.198], [7.915, 0.222, 23.907], [6.113, 3.47, 20.594], [7.911, 9.468, 22.32], [4.231, 3.035, 18.523], [7.017, 0.092, 17.462], [2.611, 2.976, 20.676], [6.163, 6.629, 24.338], [8.079, 4.066, 20.195], [4.414, 0.22, 23.905], [0.987, 4.547, 16.928], [8.836, 9.714, 17.719], [2.894, 6.953, 18.885], [2.663, 8.059, 22.802], [9.664, 2.812, 22.822], [9.662, 4.186, 24.291], [2.664, 1.372, 24.342], [9.534, 6.926, 19.229], [6.164, 8.059, 22.802], [0.994, 9.369, 20.18], [2.744, 1.588, 18.365], [6.179, 1.718, 18.425], [6.316, 7.277, 18.937], [4.203, 4.178, 20.23], [4.486, 9.735, 20.164], [7.912, 5.478, 23.917], [4.413, 5.479, 23.916], [5.823, 8.194, 20.645], [9.662, 6.628, 24.337], [6.162, 9.433, 24.269], [7.69, 5.75, 19.013], [2.661, 4.186, 24.291], [6.164, 2.811, 22.823], [4.403, 8.361, 18.491], [10.185, -0.116, 18.994], [2.247, 1.049, 16.587], [0.913, 5.478, 23.915], [9.667, 5.459, 20.646], [4.411, 4.219, 22.337], [0.914, 0.222, 23.905], [4.836, 5.714, 18.897], [7.94, 2.635, 18.82], [3.907, 4.243, 14.961], [0.912, 4.22, 22.336], [6.163, 4.187, 24.291], [7.914, 4.22, 22.336], [2.769, 8.237, 20.635], [0.914, 1.697, 22.527], [9.666, 9.431, 24.27], [2.662, 6.628, 24.336], [2.604, 5.712, 17.175], [4.413, 6.942, 22.52], [0.912, 6.942, 22.519], [9.664, 8.057, 22.802], [2.522, 5.472, 20.147], [9.763, 2.922, 20.699], [2.665, 2.811, 22.822], [9.664, 1.371, 24.344], [7.913, 6.942, 22.519], [7.915, 1.696, 22.528], [1.335, 3.152, 18.32], [8.019, 8.381, 19.068], [0.797, 4.181, 20.192], [6.166, 1.371, 24.344], [2.664, 9.433, 24.271], [9.48, 7.804, 17.086], [9.953, 8.169, 20.732], [4.408, 9.467, 22.317], [2.81, 0.29, 14.771], [10.614, 5.342, 18.467], [6.176, 3.439, 11.172], [3.297, 8.88, 15.536], [7.689, 8.718, 14.739], [1.375, 3.39, 15.232], [5.214, 9.449, 16.616], [6.117, 2.951, 16.809], [9.722, 4.951, 15.76], [2.968, 9.156, 11.801], [4.969, 0.194, 14.465], [1.852, 4.958, 13.378], [6.437, 7.684, 16.971], [4.928, 4.635, 16.837], [10.062, 4.209, 13.759], [4.473, 0.438, 18.018], [6.401, 5.504, 15.391], [4.414, 7.985, 13.838], [8.196, 3.555, 16.506], [7.559, 9.36, 12.101], [1.227, 8.285, 16.312], [5.764, 4.678, 13.627], [8.258, 0.313, 20.433], [8.067, 6.872, 15.723]]}, "run_times": ["melt and quench of 2 cells with the learned potential PET-MAD, 64 runs (168 atoms): 2,308 to 5,326 s each on 4 vCPUs (AMD EPYC, Intel Xeon).", "r²SCAN relaxation, 125 runs (168 atoms): 147 to 1,434 s each on 16 vCPUs (AMD EPYC, Intel Xeon).", "HSE06 single point, 4 runs (168 atoms): 546 to 1,213 s each on 16 vCPUs (AMD EPYC, Intel Xeon)."]}